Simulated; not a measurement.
{"formula": "ZnTe", "space_group": "F-43m", "property": "point defect", "of": {"defect": "interstitial Te"}, "method": {"name": "HSE06 supercell at one k-point, with the atoms held where r²SCAN+rVV10 left them after a search in PBEsol, and corrected for its size", "program": "VASP 6.6.1, with our DFT code for the band gap and the permittivities, and pydefect 0.10.1 for the correction", "known_error": "This sort of defect wasn't checked systematically, but donors' levels deeper than 0.1 eV were 0.3 eV from measured ones on average, and anion vacancies' 0.5 eV."}, "notes": ["Charges from +2 to −2 were calculated, in a supercell of 54 atoms whose images lie 12.9 Å apart. There, at one mean-value k-point, away from Γ, VASP relaxed 20 defect structures with PBEsol, and then, with r²SCAN+rVV10, the best at each charge that the defect held. A relaxation stops, often at its first step in the second functional, once it is predicted to gain under 4 meV more in the first or 8 meV in the second, and that gain is counted. One that runs out of steps may have up to 50 meV left. The size correction (after Kumagai and Oba) uses a static permittivity of 10.3.", "Each charge's spin was chosen in PBEsol, at a k-point that splits degenerate levels, so a higher one may be the true one. Only the nearest neighbours are listed, so longer bonds may be left out.", "The remaining notes are on the crystal's structure and ground state.", "The gap in r²SCAN+rVV10 is typically 20 to 30% too narrow, by our tests.", "With spin–orbit coupling a gap in r²SCAN+rVV10 is usually too narrow, so it needn't be nearer the real one than the gap without."], "values": {"host_band_gap_eV": 2.32, "stable_charges": [1, 0], "transition_levels": [{"charges": "+1/0", "above_valence_band_eV": 0.39, "below_conduction_band_eV": 1.93}]}, "structure": {"cell": {"a": 6.082}, "sites": [["Zn", "4a", 0, 0, 0], ["Te", "4c", 0.25, 0.25, 0.25]], "relaxed_in": "r²SCAN+rVV10", "starting_structure": "a calculated one from the Materials Project"}, "ground_state": {"method": "r²SCAN+rVV10", "program": "our DFT code", "energy_above_hull_meV_per_atom": 0, "magnetic_order": "none"}, "notes_on_the_results": {"notes": ["VASP then ran HSE06 on three of the defect's structures and on the perfect cell, with the atoms held. Those are the states that were stable in r²SCAN or might become so, and the hybrid hasn't tested any other charge. The valence-band top is the perfect cell's highest level, moved by r²SCAN's step from its k-point to the true top, and the gap of 2.3 eV is HSE06's by our DFT code. These values leave out spin–orbit coupling, which narrows the ground state's gap by 0.28 eV.", "As the Fermi level rises through the gap, the defect's charge goes from +1 to 0. (+1/0) lies 0.39 eV above the valence-band top and 1.93 eV below the conduction-band bottom. No negative state was found to be stable in the gap.", "Counting from the valence-band top, the study from r²SCAN+rVV10's energies, in the same gap, has (+1/0) at 0.39 eV.", "At a charge of 0, it has 3 Zn at 2.49 to 2.86 Å and 1 Te at 2.79 Å, and one Te atom has moved 1.4 Å away from it. At a charge of +1, with one unpaired electron and 66% of the atoms' spin on two Te, it has 3 Zn at 2.54 to 2.93 Å and 1 Te at 2.74 Å, and one Te atom has moved 1.4 Å away from it.", "The remaining notes are on the crystal's structure and ground state.", "The crystal's relaxation began in space group P3_1 with 6 atoms in the primitive cell, and ended within 0.03 Å of the higher symmetry of space group F-43m."]}, "run_times": {"this_property": ["Our DFT code, r²SCAN single point, 2 runs (2 atoms): 4 s (6×6×6 k-mesh) and 6 s (9×9×9 k-mesh) on 4 vCPUs.", "Our DFT code, r²SCAN single point with band energies, 3 runs (2 atoms): from 5 s (7×7×7 k-mesh, bands at 4 k-points) to 7 s (6×6×6 k-mesh, bands at 45 k-points) on 4 vCPUs (AMD EPYC), summing to 18 s.", "Our DFT code, HSE06 single point with band energies (2 atoms, 6×6×6 k-mesh, bands at 3 k-points): 13 s on 16 vCPUs (AMD EPYC).", "Our DFT code, r²SCAN DFPT Γ-point phonons, permittivity and Born charges with their ground state (2 atoms, 7×7×7 k-mesh, further k-points of its own for the field's response): 16 s on 4 vCPUs (AMD EPYC).", "pydefect, finite-size charge corrections, 20 runs: 2 to 3 s each on 4 vCPUs, summing to 45 s.", "Its runs, timed or not, include those on the perfect crystal, and the semilocal search for the defect's structures."]}}